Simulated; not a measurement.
{"formula": "Na3ReO5", "space_group": "P3_121", "property": "spin–orbit splittings at the band edges", "method": {"name": "r²SCAN with spin–orbit coupling", "program": "dft", "known_error": "In our tests on 11 semiconductors with no atom heavier than tellurium, r²SCAN's split-off energies were typically 5% under the measured ones (in Carrier and Wei, arXiv:cond-mat/0403409), while its gaps are usually too narrow, and its spin splittings have had only one test against measurement (Sakano et al., arXiv:1205.3005)."}, "notes": ["The bands, and so the gap, were made self-consistent with spin–orbit coupling, with no atom moved.", "Coordinates of k are in the reciprocal axes of the conventional cell.", "The remaining notes are on the crystal's structure and ground state.", "A measured crystal that otherwise matches it is reported with a distortion to a lower symmetry, which the calculated one lacks.", "The gap in r²SCAN is typically 20 to 30% too narrow, by our tests."], "values": {"r²SCAN_gap_without_the_coupling_eV": 2.92, "r²SCAN_gap_with_the_coupling_eV": 2.86, "valence_top_at": "near k = (0.25, 0, 0.5)", "conduction_bottom_at": "near k = (0.43, 0.01, 0.17)", "valence_spin_splitting_meV": 3, "conduction_spin_splitting_meV": 24, "conduction_spin_splitting_coefficient_α_eV_Å": 0.11}, "structure": {"cell": {"a": 5.492, "c": 13.563}, "sites": [["Na", "3a", 0.2772, 0, "1/3"], ["Na", "6c", 0.0755, 0.3771, 0.9175], ["Re", "3b", 0.3773, 0, "5/6"], ["O", "3b", 0.7003, 0, "5/6"], ["O", "6c", 0.1605, 0.8372, 0.9405], ["O", "6c", 0.1675, 0.6609, 0.7705]], "relaxed_in": "r²SCAN", "starting_structure": "a measured one from the Crystallography Open Database"}, "ground_state": {"method": "r²SCAN", "program": "dft", "energy_above_hull_meV_per_atom": 0, "magnetic_order": "none"}, "notes_on_the_results": {"notes": ["Without the coupling, neither edge is a threefold level that lies clear of the other bands, so no split-off energy is given.", "Spins at the valence edge: the band's two branches lie 2.8 meV apart. The edge is a valley away from the k-points at which time reversal makes them meet, so it has no linear coefficient.", "Spins at the conduction edge: the band's two branches lie 24 meV apart. The edge lies 0.114 Å⁻¹ from M, where time reversal makes them meet, and 4.4 meV lower than the band there. Near M they part by 2αk, with a linear coefficient α of 0.11 eV Å roughly along [3 2 −1], 0.09 along [0 1 0], and next to nothing at right angles to both. The spins mix Rashba's pattern with Dresselhaus's. Their component along any one axis makes up at most 54% of their squared length, with each direction of k weighted by its splitting squared. The points that are equivalent to it, or nearly, have other axes, and over them all the share is 42%. Rashba's pattern makes up 34% of the spins' squared length, with the same weights.", "The remaining notes are on the crystal's structure and ground state.", "The crystal's relaxation began in space group P3_1 with 27 atoms in the primitive cell, and ended within 0.03 Å of the higher symmetry of space group P3_121."]}, "run_times": {"this_property": ["r²SCAN+SOC single point with band energies (27 atoms, 36 k-points, with a search for the band edges over many further k-points): 69 s on 16 vCPUs (AMD EPYC)."]}}